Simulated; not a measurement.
{"formula": "KCu3Se2", "space_group": "C2/m", "property": "Seebeck coefficient against doping and temperature", "of": {"carriers": "electrons"}, "method": {"name": "Boltzmann equation at a constant relaxation time, on r²SCAN's bands with spin–orbit coupling", "program": "The DFT code and BoltzTraP2 26.3.1", "known_error": "In our tests on 18 doped crystals with gaps under 1 eV in r²SCAN, it missed 76 measured coefficients by 24 μV/K in the median, and nine in ten by under 100."}, "notes": ["BoltzTraP2 interpolated the bands from 344 k-points that symmetry leaves distinct, and misses further points near the edges by about 4 meV.", "The undoped values hang on the gap, and the coefficient above all on the assumption that electrons and holes have the same relaxation time. At 300 K they hold only for a perfect crystal, since a real one's defects can outnumber so few carriers.", "Each mass is that of one parabolic band with as many electrons and the same conductivity or Seebeck coefficient. Those are of the electrons alone, and count the undoped crystal's own among them.", "The values without an axis are for grains of all orientations side by side. In so low a symmetry the axes are the conductivity's principal ones, which are found anew at each doping and temperature.", "While one sign of carrier conducts, the coefficient depends on how the relaxation time changes with energy, and not on its length. The second set of values has scattering in proportion to the density of states, which in doped crystals missed measurements by more, nearly always falling short, and sometimes had the wrong sign.", "The highest power factor is sought among the dopings of 10¹⁷ to 10²¹ per cm³ that give the coefficient the carriers' own sign, and leave the Fermi level within 0.5 eV of the gap.", "Doping only moves the Fermi level in the static crystal's bands, which is crude at 10²¹ per cm³. Phonon drag and polarons are left out, and whether the crystal can be so doped or so heated isn't calculated.", "The remaining notes are on the crystal's structure and ground state.", "r²SCAN puts Cu's and Ag's filled d levels too high, so such a compound's gap is typically 0.6 to 1.1 eV too narrow, and can close."], "caution": "Some of these results are doubtful; see the notes after them.", "structure": {"cell": {"a": 15.172, "b": 3.995, "c": 8.4, "beta": 112.23}, "sites": [["K", "4i", 0.1356, 0, 0.0477], ["Cu", "4i", 0.0603, 0, 0.4135], ["Cu", "4i", 0.3106, 0, 0.5527], ["Cu", "4i", 0.4143, 0, 0.3775], ["Se", "4i", 0.1976, 0, 0.6878], ["Se", "4i", 0.4777, 0, 0.7663]], "relaxed_in": "r²SCAN", "starting_structure": "a calculated one from the Open Quantum Materials Database"}, "values": {"net_doping_per_cm3": [1e+18, 1e+19, 1e+20, 1e+21], "seebeck_coefficient_microvolt_per_K": {"300 K": [-289, -123, -41, null], "600 K": [-237, -203, -80, null], "900 K": [-127, -184, -116, null]}, "seebeck_coefficient_with_scattering_by_density_of_states_microvolt_per_K": {"300 K": [-227, -72, -11, null], "600 K": [-270, -138, -27, null], "900 K": [-199, -163, -47, null]}, "seebeck_coefficient_by_axis_microvolt_per_K": {"best conducting": {"300 K": [-296, -130, -44, null], "600 K": [-348, -216, -86, null], "900 K": [-286, -250, -126, null]}, "second": {"300 K": [-288, -122, -39, null], "600 K": [-48, -203, -76, null], "900 K": [97, -201, -109, null]}, "third": {"300 K": [-278, -112, -34, null], "600 K": [-290, -180, -69, null], "900 K": [-175, -53, -102, null]}}, "conductivity_over_relaxation_time_1e18_per_ohm_m_s": {"300 K": [0.13, 1.2, 8.2, null], "600 K": [0.21, 1.1, 7.9, null], "900 K": [0.93, 1.4, 7.5, null]}, "conductivity_over_relaxation_time_by_axis_1e18_per_ohm_m_s": {"best conducting": {"300 K": [0.16, 1.5, 12, null], "600 K": [0.26, 1.4, 12, null], "900 K": [1.1, 1.8, 12, null]}, "second": {"300 K": [0.12, 1.0, 7.1, null], "600 K": [0.2, 0.94, 6.8, null], "900 K": [0.94, 1.2, 6.4, null]}, "third": {"300 K": [0.11, 0.91, 5.0, null], "600 K": [0.18, 0.77, 4.8, null], "900 K": [0.75, 1.1, 4.5, null]}}, "undoped_seebeck_coefficient_microvolt_per_K": {"300 K": -310, "600 K": -161, "900 K": -115}, "undoped_seebeck_coefficient_with_scattering_by_density_of_states_microvolt_per_K": {"300 K": -605, "600 K": -299, "900 K": -204}, "undoped_seebeck_coefficient_by_axis_microvolt_per_K": {"best conducting": {"300 K": 111, "600 K": 111, "900 K": -289}, "second": {"300 K": -660, "600 K": -373, "900 K": 118}, "third": {"300 K": -560, "600 K": -263, "900 K": -168}}, "undoped_conductivity_over_relaxation_time_1e18_per_ohm_m_s": {"300 K": 0.0017, "600 K": 0.16, "900 K": 0.9}, "undoped_conductivity_over_relaxation_time_by_axis_1e18_per_ohm_m_s": {"best conducting": {"300 K": 0.0021, "600 K": 0.18, "900 K": 1.0}, "second": {"300 K": 0.0016, "600 K": 0.17, "900 K": 0.94}, "third": {"300 K": 0.0013, "600 K": 0.13, "900 K": 0.72}}, "undoped_carriers_of_each_sign_per_cm3": {"300 K": 1e+16, "600 K": 1.2e+18, "900 K": 7.6e+18}, "fermi_level_above_the_conduction_band_bottom_eV": {"300 K": [-0.02, 0.07, 0.28, null], "600 K": [-0.07, 0.04, 0.27, null], "900 K": [-0.04, 0.01, 0.24, null]}, "conductivity_mass_in_electron_masses": {"300 K": [0.22, 0.24, 0.34, null], "600 K": [0.26, 0.27, 0.36, null], "900 K": [0.3, 0.31, 0.38, null]}, "seebeck_mass_in_electron_masses": {"300 K": [0.2, 0.22, 0.29, null], "600 K": [0.23, 0.24, 0.3, null], "900 K": [0.26, 0.26, 0.31, null]}, "highest_power_factor_over_relaxation_time_1e10_W_per_m_K2_s": {"300 K": 1.7, "600 K": 5.3, "900 K": 10}, "doping_at_that_power_factor_per_cm3": {"300 K": 9e+18, "600 K": 4e+19, "900 K": 1e+20}, "seebeck_coefficient_at_that_power_factor_microvolt_per_K": {"300 K": -127, "600 K": -114, "900 K": -108}, "gap_of_these_bands_eV": 0.38}, "ground_state": {"method": "r²SCAN", "program": "dft", "energy_above_hull_meV_per_atom": 23, "magnetic_order": "none"}, "notes_on_the_results": {"notes": ["The undoped crystal's own electrons and holes change the coefficient by 10 μV/K or more up to 10¹⁸ per cm³ at 600 K and up to 10¹⁹ at 900 K, and the second set's often at heavier doping and lower temperature too. Those values hang on the gap, and on giving electrons and holes the same relaxation time. r²SCAN usually makes a gap too narrow. HSE06 gives these bands a gap of 1.02 eV.", "The bands have a gap of 0.38 eV, against a gap of 0.39 eV without spin–orbit coupling.", "Within 0.3 eV of their bottom, the conduction bands have minima at Γ (one valley).", "A null Seebeck coefficient at one doping is where the Fermi level would lie over 0.5 eV beyond the gap, which wasn't calculated.", "The remaining notes are on the crystal's structure and ground state.", "Learned potentials relaxed some other structures of this formula and put them higher, and DFT didn't calculate them, so one may still be lower."]}, "run_times": {"this_property": ["r²SCAN+SOC single point with band energies, 3 runs (12 atoms, 80 k-points): from 32 s (bands at 174 k-points) to 65 s (bands at 58 k-points) on 16 vCPUs, summing to 2.2 min.", "BoltzTraP2, band interpolation and Boltzmann transport (12 atoms, 8 bands, 344 irreducible k-points): 8 s on 4 vCPUs (AMD EPYC).", "BoltzTraP2, band interpolation and search for valleys (12 atoms, 8 bands, 344 irreducible k-points): 6 s on 4 vCPUs (AMD EPYC).", "Together these used 36 vCPU-minutes."]}}